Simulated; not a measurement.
{"material": "amorphous SiO₂/largely crystalline HfO₂ with an oxide layer of 50% Ba and 50% Yb", "family": "dipole layers between amorphous silica and largely crystalline hafnia", "design": {"dopant": "Ba", "codopant": "Yb", "share": 50}, "added_cations_1e14_per_cm2": {"Ba": 3.63, "Yb": 3.63}, "method": "Learned potentials made this structure. NEP89 quenched the two films, and PET-MAD relaxed them, and then, with every mass set to 25 u, melted the middle of the stack at 5000 K, held it at 3200 K for 4.5 ps, cooled it to 1400 K in 9 ps and then to 100 K, and relaxed it. r²SCAN in VASP at 420 eV (PAW, Γ point, dipole correction) then relaxed it for up to 12 steps, towards 0.12 eV/Å. Atoms tagged 0 stayed where the potentials put them, and those tagged 2 moved as one body. A threshold shift is the vacuum step of a blank, which is the same stack with a layer of HfO₂, less this stack's. The learned potential is poor for open 4f shells, so it melted Lu in place of Yb, and only the DFT relaxation tells the two apart. There Yb is trivalent, with its 4f electrons held in the core, so their levels are left out of the gap. Our DFT code has no PAW file of Eu, Gd or Yb with 4f in the core, so VASP calculated these cells. The undoped ones are our DFT code's.", "check_against_measurements": "This method missed its check: for six elements, differences between mean shifts were 0.32 V off, where 0.25 was allowed and predicting no change gives 0.44. That supports a large change's direction, and not its size. The other quantities are unchecked. No measured shift was compared for Ba. No measured shift was compared for Yb.", "limits": "There is no silicon channel, gate metal or fixed charge, and the layer was put at the interface by hand. The potentials have no explicit long-range electrostatics. PET-MAD's energies favour large dipoles more than r²SCAN's do, so it probably exaggerates differences between layers. The slab's free faces can set its gap. The melt's height is fixed by an assumed volume for each oxide, which the added thickness mostly repeats.", "note": "This is one small glass. Its step scatters from glass to glass by 0.6 to 1.2 V, depending on the layer, so only the mean of many is a prediction. A state's shares are of its weight inside VASP's PAW spheres, and another division would give other shares.", "zero_of_the_shifts": "The blank only adds HfO₂ to HfO₂, which should shift nothing, yet its vacuum step lies 0.26 ± 0.05 V from that of the stack with no layer, for an unknown cause. So the zero of these shifts is unsure by about that much, and those from the blank were mostly more negative than the measured ones.", "threshold_shift_of_all_cells_V": {"mean": -0.922, "standard_error": 0.08, "cells": 127, "mean_from_the_stack_with_no_layer": -0.654}, "r2SCAN": {"vacuum_step_hafnia_less_silica_eV": -0.28, "slab_gap_eV": 4.059, "highest_filled_state_shares": {"O": 0.92, "Si": 0.0, "Hf": 0.04, "Yb": 0.02, "Ba": 0.02}, "lowest_empty_state_shares": {"O": 0.23, "Si": 0.05, "Hf": 0.57, "Yb": 0.13, "Ba": 0.01}, "threshold_shift_V": -1.343, "largest_force_left_eV_per_angstrom": 0.313, "dopants": {"Ba": {"effective_coordination_number": 5.46, "oxygen_bond_angstrom": 2.693, "share_of_its_oxygens_on_Si": 0.45, "share_of_its_oxygens_on_Hf": 0.55}, "Yb": {"effective_coordination_number": 4.63, "oxygen_bond_angstrom": 2.163, "share_of_its_oxygens_on_Si": 0.32, "share_of_its_oxygens_on_Hf": 0.68}}, "Si_O_Si_bridges": 43, "oxygens_on_one_Si": 10, "O_O_bonds": 0}, "structure_from_the_learned_potentials": {"cell_angstrom": [10.5, 10.5, 29.0], "elements": "O Si O Si O O O Si Si Si Si O O O O O O O Si O O O O O O O O Si Si O O O Si Si Si Si O O O O O Si O Si Si O O Si O O O Si Si Si O O Si O O O O O O O O O O Si Si O O Si O O O O Hf O Hf O Hf O O O O O O O Hf O O O O Hf O Hf Hf Hf Hf Hf O O O O O O O O Hf Hf O O O O O O O O Hf Hf O O Hf O Hf O O Hf O Hf O Hf O O Hf O Hf O Hf Hf O Hf O O O O Yb Yb O O O Ba O O O O Ba O Ba Yb Yb Ba", "tags": "111000110111011110001100110111010010110011110001111000000001000001000001122112111111121221121221221122221211112111222112122222222112112122121122111111111111111111", "positions_angstrom": [[8.896, 1.998, 12.586], [4.296, 9.18, 13.906], [6.025, 2.562, 9.394], [8.991, 2.382, 6.196], [5.299, 9.043, 7.096], [9.316, 6.219, 5.11], [9.784, 3.78, 14.277], [8.804, 0.818, 11.448], [4.609, 7.704, 7.678], [1.569, 4.568, 11.287], [4.976, 2.145, 10.624], [3.375, 2.009, 10.246], [9.418, 9.768, 7.458], [1.952, 10.225, 10.082], [6.931, 5.585, 9.473], [2.937, 4.829, 12.118], [0.613, 5.876, 11.68], [3.86, 3.095, 7.984], [1.38, 1.75, 6.555], [6.755, 5.609, 5.103], [3.077, 8.131, 14.341], [5.083, 7.656, 9.313], [10.026, 8.776, 5.109], [5.055, 3.831, 5.844], [5.451, 0.734, 11.172], [8.321, 1.422, 10.011], [8.08, 2.36, 7.55], [5.484, 6.112, 9.88], [9.709, 3.414, 12.723], [8.833, 4.555, 11.982], [10.437, 7.407, 7.308], [5.078, 3.35, 11.69], [5.292, 5.45, 5.776], [2.692, 6.386, 6.127], [2.666, 0.904, 9.277], [8.342, 5.941, 8.736], [5.359, 8.921, 15.156], [9.545, 5.597, 9.713], [0.071, 2.704, 6.469], [8.96, 0.892, 5.492], [1.963, 4.366, 9.695], [0.679, 9.543, 10.832], [0.684, 3.337, 11.94], [9.461, 5.934, 11.34], [9.948, 10.167, 5.96], [8.339, 5.241, 7.295], [8.464, 3.611, 5.277], [7.296, 1.724, 8.819], [8.611, 7.149, 11.856], [10.31, 0.34, 11.249], [7.827, 10.167, 11.978], [4.161, 2.634, 6.462], [5.199, 0.071, 7.61], [8.218, 5.172, 5.676], [0.951, 0.298, 5.957], [2.693, 2.35, 5.79], [10.4, 7.28, 5.677], [2.547, 5.174, 7.22], [3.906, 0.121, 8.589], [10.368, 8.683, 9.684], [8.208, 7.57, 8.577], [5.4, 6.366, 7.143], [3.919, 6.022, 5.093], [6.625, 0.3, 8.318], [1.715, 1.569, 8.119], [1.057, 8.718, 12.126], [4.995, 1.237, 6.484], [9.597, 8.398, 8.308], [3.162, 4.442, 8.548], [3.12, 7.67, 7.021], [1.366, 6.71, 5.276], [4.561, 4.764, 12.304], [5.401, 0.936, 18.113], [1.87, 9.708, 23.903], [1.871, 6.21, 23.907], [3.035, 2.46, 19.663], [6.592, 2.681, 18.011], [1.868, 2.707, 23.903], [0.207, 4.736, 15.812], [5.186, 6.258, 20.071], [9.614, 0.866, 19.63], [8.111, 6.257, 20.101], [10.16, 2.789, 20.155], [2.66, 4.949, 18.706], [2.742, 9.75, 16.888], [4.275, 4.46, 21.893], [1.578, 3.431, 15.725], [9.525, 4.465, 21.892], [3.021, 7.958, 23.478], [8.045, 7.538, 17.909], [0.267, 9.607, 20.267], [9.528, 7.957, 21.894], [0.244, 6.213, 20.098], [3.017, 0.958, 23.476], [6.796, 0.96, 22.09], [6.479, 6.144, 18.324], [0.435, 9.708, 22.374], [5.686, 6.209, 22.378], [1.569, 9.612, 18.451], [4.272, 8.192, 19.83], [9.522, 0.964, 21.891], [1.55, 4.46, 22.089], [9.561, 9.712, 23.842], [9.559, 2.712, 23.843], [5.419, 8.22, 18.208], [9.563, 6.209, 23.849], [6.373, 2.683, 16.124], [1.611, 6.235, 16.188], [9.227, 7.906, 19.749], [4.05, 4.147, 19.818], [6.8, 4.461, 22.087], [8.297, 9.644, 19.691], [5.534, 9.736, 20.305], [7.989, 9.651, 16.198], [4.271, 0.959, 21.893], [7.122, 6.209, 23.906], [4.312, 9.71, 23.851], [8.071, 1.406, 18.488], [9.331, 4.62, 19.672], [8.267, 0.96, 23.475], [0.364, 0.627, 18.094], [4.312, 6.207, 23.846], [8.271, 7.959, 23.477], [1.555, 7.959, 22.087], [3.018, 4.457, 23.477], [7.119, 2.711, 23.904], [6.802, 7.958, 22.089], [5.682, 2.711, 22.377], [7.121, 9.708, 23.904], [9.393, 8.286, 16.329], [3.904, 0.23, 13.906], [5.683, 9.708, 22.378], [3.02, 9.906, 19.81], [2.75, 7.674, 18.56], [0.432, 2.71, 22.374], [5.254, 4.278, 18.254], [8.269, 4.46, 23.477], [1.546, 0.959, 22.086], [4.321, 0.99, 19.794], [0.434, 6.21, 22.377], [5.592, 2.656, 20.262], [1.346, 6.234, 18.258], [4.277, 7.965, 21.896], [4.309, 2.709, 23.846], [10.299, 4.892, 17.8], [4.315, 5.226, 9.282], [6.173, 9.37, 11.006], [1.02, 7.707, 13.921], [5.17, 8.669, 12.606], [5.302, 6.016, 11.475], [9.614, 6.663, 15.126], [6.903, 6.738, 13.957], [5.542, 6.288, 16.566], [0.244, 9.158, 15.17], [0.095, 8.097, 18.052], [7.76, 4.378, 18.426], [6.645, 0.83, 14.443], [5.028, 4.961, 13.789], [4.046, 4.173, 15.963], [3.99, 7.978, 16.48], [6.924, 9.819, 18.092], [1.673, 0.836, 15.12]]}, "structure_after_r2SCAN": {"cell_angstrom": [10.5, 10.5, 29.0], "elements": "O Si O Si O O O Si Si Si Si O O O O O O O Si O O O O O O O O Si Si O O O Si Si Si Si O O O O O Si O Si Si O O Si O O O Si Si Si O O Si O O O O O O O O O O Si Si O O Si O O O O Hf O Hf O Hf O O O O O O O Hf O O O O Hf O Hf Hf Hf Hf Hf O O O O O O O O Hf Hf O O O O O O O O Hf Hf O O Hf O Hf O O Hf O Hf O Hf O O Hf O Hf O Hf Hf O Hf O O O O Yb Yb O O O Ba O O O O Ba O Ba Yb Yb Ba", "tags": "111000110111011110001100110111010010110011110001111000000001000001000001122112111111121221121221221122221211112111222112122222222112112122121122111111111111111111", "positions_angstrom": [[8.928, 2.002, 12.5], [4.678, 8.908, 13.757], [6.081, 2.574, 9.419], [8.991, 2.382, 6.196], [5.299, 9.043, 7.096], [9.316, 6.219, 5.11], [10.114, 3.556, 14.267], [8.897, 0.792, 11.408], [4.609, 7.704, 7.678], [1.621, 4.523, 11.253], [5.02, 2.108, 10.637], [3.411, 1.998, 10.25], [9.418, 9.768, 7.458], [1.963, 10.217, 10.023], [6.928, 5.6, 9.458], [2.964, 4.81, 12.11], [0.689, 5.848, 11.632], [3.86, 3.095, 7.984], [1.38, 1.75, 6.555], [6.755, 5.609, 5.103], [3.442, 7.878, 14.12], [5.085, 7.642, 9.301], [10.026, 8.776, 5.109], [5.055, 3.831, 5.844], [5.522, 0.675, 11.077], [8.426, 1.351, 9.944], [8.08, 2.36, 7.55], [5.478, 6.098, 9.884], [9.825, 3.347, 12.716], [8.945, 4.588, 12.121], [10.437, 7.407, 7.308], [5.087, 3.293, 11.726], [5.292, 5.45, 5.776], [2.692, 6.386, 6.127], [2.68, 0.917, 9.274], [8.342, 5.941, 8.736], [5.777, 8.479, 14.929], [9.537, 5.522, 9.702], [0.071, 2.704, 6.469], [8.96, 0.892, 5.492], [1.972, 4.338, 9.666], [0.751, 9.491, 10.808], [0.721, 3.281, 11.812], [9.539, 5.906, 11.323], [9.948, 10.167, 5.96], [8.339, 5.241, 7.295], [8.464, 3.611, 5.277], [7.326, 1.711, 8.83], [8.699, 7.157, 11.746], [10.402, 0.267, 11.324], [7.928, 10.135, 11.916], [4.161, 2.634, 6.462], [5.199, 0.071, 7.61], [8.218, 5.172, 5.676], [0.951, 0.298, 5.957], [2.693, 2.35, 5.79], [10.4, 7.28, 5.677], [2.547, 5.174, 7.22], [3.906, 0.121, 8.589], [10.375, 8.68, 9.67], [8.208, 7.57, 8.577], [5.4, 6.366, 7.143], [3.919, 6.022, 5.093], [6.625, 0.3, 8.318], [1.715, 1.569, 8.119], [1.268, 8.586, 11.99], [4.995, 1.237, 6.484], [9.597, 8.398, 8.308], [3.162, 4.442, 8.548], [3.12, 7.67, 7.021], [1.366, 6.71, 5.276], [4.59, 4.723, 12.324], [6.046, 0.591, 17.865], [2.543, 9.348, 23.652], [2.544, 5.85, 23.656], [3.725, 2.111, 19.344], [7.256, 2.332, 17.808], [2.541, 2.348, 23.652], [0.79, 4.447, 15.637], [5.854, 5.913, 19.844], [10.265, 0.504, 19.388], [8.78, 5.881, 19.904], [10.814, 2.417, 19.913], [3.35, 4.62, 18.482], [3.322, 9.3, 16.678], [4.948, 4.1, 21.642], [2.091, 3.102, 15.449], [10.198, 4.106, 21.641], [3.694, 7.599, 23.228], [8.654, 7.167, 17.74], [0.939, 9.254, 20.033], [10.201, 7.598, 21.643], [0.893, 5.843, 19.89], [3.69, 0.598, 23.225], [7.469, 0.601, 21.839], [7.104, 5.765, 18.106], [1.108, 9.348, 22.123], [6.359, 5.85, 22.127], [2.193, 9.216, 18.26], [4.922, 7.845, 19.589], [10.195, 0.605, 21.64], [2.223, 4.1, 21.838], [10.234, 9.352, 23.591], [10.232, 2.353, 23.592], [5.981, 7.848, 17.938], [10.236, 5.85, 23.598], [6.97, 2.404, 15.936], [2.275, 5.888, 16.052], [9.87, 7.526, 19.542], [4.713, 3.791, 19.597], [7.473, 4.101, 21.836], [8.98, 9.277, 19.474], [6.209, 9.375, 20.047], [8.496, 9.238, 16.033], [4.944, 0.6, 21.642], [7.795, 5.85, 23.655], [4.985, 9.351, 23.6], [8.718, 1.031, 18.26], [9.973, 4.251, 19.464], [8.94, 0.6, 23.224], [1.013, 0.247, 17.852], [4.985, 5.848, 23.596], [8.944, 7.599, 23.226], [2.228, 7.599, 21.836], [3.691, 4.098, 23.226], [7.792, 2.352, 23.653], [7.475, 7.598, 21.838], [6.355, 2.351, 22.126], [7.794, 9.349, 23.653], [9.946, 7.928, 16.169], [4.381, -0.026, 13.888], [6.356, 9.349, 22.127], [3.698, 9.569, 19.546], [3.338, 7.31, 18.433], [1.105, 2.35, 22.123], [5.926, 3.922, 18.067], [8.942, 4.1, 23.226], [2.219, 0.599, 21.836], [4.982, 0.636, 19.556], [1.107, 5.851, 22.126], [6.255, 2.289, 20.028], [1.98, 5.867, 18.082], [4.95, 7.606, 21.645], [4.982, 2.35, 23.595], [10.942, 4.535, 17.617], [4.308, 5.239, 9.262], [6.35, 9.353, 10.831], [1.427, 7.438, 13.689], [5.444, 8.48, 12.381], [5.329, 5.933, 11.465], [10.247, 6.347, 14.939], [7.218, 6.443, 13.886], [6.173, 5.894, 16.369], [0.726, 8.853, 15.013], [0.711, 7.711, 17.844], [8.413, 4.013, 18.224], [7.078, 0.401, 14.459], [5.058, 4.95, 13.802], [4.556, 3.711, 15.894], [4.442, 7.492, 16.249], [7.507, 9.436, 17.966], [2.149, 0.509, 15.072]]}, "run_times": ["melt and quench of 2 cells with the learned potential PET-MAD, 64 runs (162 atoms): 2,030 to 5,521 s each on 4 vCPUs (AMD EPYC, Intel Xeon).", "r²SCAN relaxation in VASP, 128 runs (162 atoms): 865 to 6,816 s each on 16 vCPUs (AMD EPYC, Intel Xeon).", "HSE06 single point in VASP, 4 runs (162 atoms): 1,138 to 2,024 s each on 16 vCPUs (AMD EPYC, Intel Xeon)."]}